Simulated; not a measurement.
{"title": "Dissociative adsorption, on bare Si(100), with buckled dimers (p(2×2)): SiHCl₃ dissociates at its bond to Cl", "sort": "dissociative adsorption", "process": "Steps of this sort occur in chemical vapour and atomic layer deposition. These molecules and this surface are one of many combinations that were calculated for comparison, and need not be a working process.", "equation": "SiHCl₃ → SiHCl₂* + Cl*", "notation": "A star marks what is bound to the surface.", "surface": "bare Si(100), with buckled dimers (p(2×2))", "molecules": ["SiHCl₃, trichlorosilane (TCS)"], "series": [{"series": "on several surfaces: SiHCl₃ dissociates at its bond to Cl", "what_changes": "the surface", "here": "bare Si(100), with buckled dimers (p(2×2))"}, {"series": "on bare Si(100), with buckled dimers (p(2×2)): SiHL₃ dissociates at its bond to L", "what_changes": "the ligand L", "here": "Cl"}, {"series": "on bare Si(100), with buckled dimers (p(2×2)): a precursor of Si dissociates at its bond to Cl", "what_changes": "the rest of the precursor", "here": "SiHCl₃"}], "method": {"slab": "The slab was cut from the bulk crystal, with 7 atomic layers and an H-capped back. The lowest 2 layers and their H are held. The cell has r²SCAN+rVV10's own lattice constants. The p(2×2) buckling stands in for the real face's closely related c(4×2). For this record DFT relaxed all but the 32 held atoms of the slab's 72 (Si₅₆H₁₆), in a periodic cell of 10.87 by 10.87 Å at 90° (1.18 nm²) that is 27.5 Å high. Any DFT that went into making the slab beforehand, as for its lattice constants, was done in our DFT code, another plane-wave PAW code.", "dft": "Plane-wave PAW DFT in VASP 6.6.1, with a cutoff of 500 eV, a 2×2 mesh of k-points shifted from Γ by 0.5 and 0.5 of a step, Gaussian smearing of 0.01 eV and a dipole correction. Each gas is one molecule in a box, at the same cutoff. The PAW datasets are VASP's Cl_h, H_GW and Si, whose projectors are applied in real space on slabs. Structures were converged on r²SCAN+rVV10's own forces, to 0.03 eV/Å unless a doubt says otherwise, by our optimiser, in which a learned potential only chooses the next point. Each energy is then a single point from a fresh start, with its total moment held at a whole number. Where a closed shell on a slab had orbitals that polarise easily, or a narrow gap, a start with opposed moments was tried too, and a triplet if that won, if the gap was narrow or, in r²SCAN+rVV10, if one atom had filled and empty levels close together. A molecule with a small gap was tried at other total moments. Other methods began from r²SCAN+rVV10's moments, and on a slab kept an open shell's total. The lowest state is given, and that search can miss a lower one. The values in HSE06-D3(BJ), rev-vdW-DF2 and RPBE are such single points on r²SCAN+rVV10's structures, and not those methods' own minima or saddles. RPBE has no dispersion term, so can put a state that dispersion binds, as it does a large adsorbed molecule, far too high. Short launches in RPBE start each run, seed its spins, and print the charges of r²SCAN+rVV10's orbitals, which they then hold still. Their energies and forces, of which VASP can warn, aren't used.", "search": "Paths were searched with the potential PET-MAD (PET-MAD-S 1.6, learned from r²SCAN without spin), with D3(BJ) added. From 8 choices of reacting atoms it relaxed 224 poses with the bonds half made, tried to climb from 32 of them to saddles, and drove the bonds from 20 other starts, and found 15 paths, repeats included. The choices were of these sorts: with the molecule's Si brought to a Si atom bonded to three Si, and its Cl to a Si atom bonded to three Si, across the bond between those; with the molecule's Si brought to a Si atom bonded to three Si, and its Cl to a Si atom bonded to three Si. A second learned potential made 171 further searches for saddles and relaxed 200 poses of the adsorbed gas. 6 of the lowest paths were then tried in DFT. The record gives one that runs downhill from the gas if there is one, and otherwise the lowest, preferring those without side reactions. Each saddle has a negative curvature in DFT, and was followed down on both sides. A lower path, or another reaction altogether, may exist. Any barrier between the gas and the path's start wasn't searched for in DFT.", "zero_point_terms": "They are harmonic, from the vibrations of 11 atoms at and around the reacting bonds, with all the others held. Each is for r²SCAN+rVV10's own states, and needn't suit a method whose value is between others. DFT's are from central differences of 0.03 Å, which soften the turning of an X–H, so that a free H₂'s or HF's reads up to about 200i cm⁻¹. "}, "known_errors": ["This sort of step missed our check against measurements. Against 2 measured activation energies of water's and methanol's sticking on Si(001), with zero-point terms added, r²SCAN+rVV10 was off by 0.45 eV on average (123% of their mean size), and too low in each. On the same structures the error was 0.27 eV (74%) in HSE06-D3(BJ), 0.33 eV (92%) in rev-vdW-DF2, 0.15 eV (40%) in RPBE. An apparent activation energy of sticking is only a rough measure of the saddle's energy from the gas. No precursor was checked. These checks, and any counts of repeated searches, are from calculations in our DFT code, another code. On our DFT code's structures for 81 cases, VASP's barriers and energies differed from that code's by a mean 0.016 eV in r²SCAN+rVV10 (1.4% of their mean size), by 0.009 eV or less in HSE06-D3(BJ) and RPBE (under 1%), and by 0.031 eV in rev-vdW-DF2 (3%). In the 38 quickest of 64 cases that were repeated whole, r²SCAN+rVV10's values differed by a median 0.013 eV (1%). But three of those searches ended with another path or site, and had values up to fourfold, or 1.5 eV, apart.", "In 97 random steps of this kind, searched with one potential, a second search with twice the tries found a path more than 0.1 eV lower, or one with no barrier, in 16, where barriers averaged 0.9 eV. Three slower ones hadn't ended, and neither search can find a mechanism that wasn't among its routes.", "In our DFT code, a finer k-mesh moved barriers and reaction energies by under 0.01 eV on average (under 1%), and by 0.17 eV at most.", "Energies are electronic ones, extrapolated to no smearing, with no zero-point, thermal or entropy terms and no spin–orbit coupling. They hold for this slab and coverage, and the slab's size wasn't varied for this case."], "reacting_bonds": {"site_and_mechanism": "with the molecule's Si brought to a Si atom bonded to three Si, and its Cl to a Si atom bonded to three Si, across the bond between those", "bonds_to_form": ["Si73–Si50", "Cl76–Si53"], "bonds_to_break": ["Si73–Cl76"], "bonds_free_to_break_or_stay": ["Si50–Si53"]}, "outcome": "One saddle was found on the path.", "values": [{"quantity": "barrier", "definition": "The energy of the saddle less that of the path's start.", "eV": {"r²SCAN+rVV10": 0.14, "HSE06-D3(BJ)": 0.1, "rev-vdW-DF2": 0.15, "RPBE": 0.25}, "agreement": "The slab's 3 methods with dispersion span 0.05 eV, or 36% of r²SCAN+rVV10's value.", "zero_point_term_to_add_eV": {"r²SCAN+rVV10": -0.01}}, {"quantity": "saddle's energy from the gas", "definition": "The energy of the saddle less that of the reactants apart. It's negative where the saddle lies below the gas's level.", "eV": {"r²SCAN+rVV10": -0.27, "HSE06-D3(BJ)": -0.44, "rev-vdW-DF2": -0.29, "RPBE": 0.39}, "agreement": "The slab's 3 methods with dispersion agree on the sign, and span 0.17 eV, or 63% of r²SCAN+rVV10's value. RPBE, without dispersion, has the opposite sign to r²SCAN+rVV10.", "zero_point_term_to_add_eV": {"r²SCAN+rVV10": 0.0}}, {"quantity": "reverse barrier", "definition": "The energy of the saddle less that of the path's end.", "eV": {"r²SCAN+rVV10": 2.21, "HSE06-D3(BJ)": 2.23, "rev-vdW-DF2": 2.07, "RPBE": 1.92}, "agreement": "The slab's 3 methods with dispersion span 0.16 eV, or 7% of r²SCAN+rVV10's value.", "zero_point_term_to_add_eV": {"r²SCAN+rVV10": -0.03}}, {"quantity": "largest rise", "definition": "Each method's own largest rise from one state to a later one, between the reactants and the products, among the states that it calculated. In r²SCAN+rVV10 it's from the path's start to the saddle.", "eV": {"r²SCAN+rVV10": 0.14, "HSE06-D3(BJ)": 0.1, "rev-vdW-DF2": 0.15, "RPBE": 0.39}, "agreement": "The slab's 3 methods with dispersion span 0.05 eV, or 36% of r²SCAN+rVV10's value.", "zero_point_term_to_add_eV": {"r²SCAN+rVV10": -0.01}}, {"quantity": "adsorption energy", "definition": "The energy of the path's start less that of the reactants apart. It's negative where the gas binds, before it reacts. Only places near the reacting sites were searched.", "eV": {"r²SCAN+rVV10": -0.41, "HSE06-D3(BJ)": -0.54, "rev-vdW-DF2": -0.44, "RPBE": 0.14}, "agreement": "The slab's 3 methods with dispersion agree on the sign, and span 0.13 eV, or 32% of r²SCAN+rVV10's value. RPBE, without dispersion, has the opposite sign to r²SCAN+rVV10.", "zero_point_term_to_add_eV": {"r²SCAN+rVV10": 0.01}}, {"quantity": "reaction energy", "definition": "The energy of the path's end less that of the reactants apart. It's negative where the step releases energy. The product is the minimum in which this path ends, and may not be the lowest.", "eV": {"r²SCAN+rVV10": -2.48, "HSE06-D3(BJ)": -2.67, "rev-vdW-DF2": -2.35, "RPBE": -1.53}, "agreement": "The slab's 3 methods with dispersion agree on the sign, and span 0.32 eV, or 13% of r²SCAN+rVV10's value. RPBE, without dispersion, has the same sign as r²SCAN+rVV10.", "zero_point_term_to_add_eV": {"r²SCAN+rVV10": 0.03}}], "rate_constants": {"about": "log₁₀ of rates in s⁻¹ over one saddle at one site, by harmonic transition-state theory. Each takes its method's energies, and r²SCAN+rVV10's quantum vibrations of the atoms that the zero-point terms cover, with those under 50 cm⁻¹ raised to that. The spread is that of the methods with dispersion. It isn't the whole error, since tunnelling, other paths, anharmonic motion and the other atoms' entropy are left out. None is given where a barrier is too low for the theory, or from a molecule that the method binds by under 3kT. They haven't been checked against measurements, and aren't rates of growth or etching.", "tables": [{"of": "From the gas over the saddle. It's for a free site and an ideal gas at 1 Torr, and holds while adsorbed molecules mostly desorb again. None is given where they would mostly fill the site.", "rates": [{"celsius": 100, "log10_per_second": {"r²SCAN+rVV10": 3.7, "HSE06-D3(BJ)": null, "rev-vdW-DF2": 3.9, "RPBE": -5.3}}, {"celsius": 200, "log10_per_second": {"r²SCAN+rVV10": 3.1, "HSE06-D3(BJ)": null, "rev-vdW-DF2": 3.2, "RPBE": -4.0}}, {"celsius": 300, "log10_per_second": {"r²SCAN+rVV10": 2.7, "HSE06-D3(BJ)": 4.2, "rev-vdW-DF2": 2.9, "RPBE": -3.1}, "spread_in_decades": 1.5}, {"celsius": 400, "log10_per_second": {"r²SCAN+rVV10": 2.5, "HSE06-D3(BJ)": 3.8, "rev-vdW-DF2": 2.6, "RPBE": -2.5}, "spread_in_decades": 1.3}]}, {"of": "From the path's start over the saddle. The molecule can desorb instead, so this doesn't rank gases by how readily they react.", "rates": [{"celsius": 100, "log10_per_second": {"r²SCAN+rVV10": 9.9, "HSE06-D3(BJ)": 10.5, "rev-vdW-DF2": 9.8, "RPBE": null}, "spread_in_decades": 0.7}, {"celsius": 200, "log10_per_second": {"r²SCAN+rVV10": 10.3, "HSE06-D3(BJ)": 10.7, "rev-vdW-DF2": 10.2, "RPBE": null}, "spread_in_decades": 0.5}, {"celsius": 300, "log10_per_second": {"r²SCAN+rVV10": 10.6, "HSE06-D3(BJ)": 10.9, "rev-vdW-DF2": 10.5, "RPBE": null}, "spread_in_decades": 0.4}, {"celsius": 400, "log10_per_second": {"r²SCAN+rVV10": 10.7, "HSE06-D3(BJ)": 11.0, "rev-vdW-DF2": 10.7, "RPBE": null}, "spread_in_decades": 0.3}]}, {"of": "Backwards from the path's end over the saddle.", "rates": [{"celsius": 100, "log10_per_second": {"r²SCAN+rVV10": -17.2, "HSE06-D3(BJ)": -17.5, "rev-vdW-DF2": -15.3, "RPBE": -13.3}, "spread_in_decades": 2.2}, {"celsius": 200, "log10_per_second": {"r²SCAN+rVV10": -10.9, "HSE06-D3(BJ)": -11.1, "rev-vdW-DF2": -9.4, "RPBE": -7.8}, "spread_in_decades": 1.7}, {"celsius": 300, "log10_per_second": {"r²SCAN+rVV10": -6.8, "HSE06-D3(BJ)": -7.0, "rev-vdW-DF2": -5.6, "RPBE": -4.3}, "spread_in_decades": 1.4}, {"celsius": 400, "log10_per_second": {"r²SCAN+rVV10": -4.0, "HSE06-D3(BJ)": -4.1, "rev-vdW-DF2": -2.9, "RPBE": -1.8}, "spread_in_decades": 1.2}]}]}, "notes": ["A separate search over sites and conformers found no product of this equation alone that lies more than 0.05 eV below this path's.", "HSE06-D3(BJ)'s exact exchange is on VASP's coarser grid (PRECFOCK = Fast). "], "states": {"about": "All of these are r²SCAN+rVV10's, unless a key names another method. An atom's number is its place in the cell, and a bonded neighbour is any atom within about 1.3 times the sum of the covalent radii, which at a saddle can be a mere contact. Energies count from the surface before the step, with any arriving gas far away. An imaginary wavenumber is from DFT's curvature along a direction that the optimiser's model gave, so its size is roughly a lower limit. Stiff vibrations are the harmonic ones above 1300 cm⁻¹, of the atoms around the reacting bonds alone. A slab's gap and edges are those of the whole thin slab at its k-points, surface states and underside included, so they aren't the material's own. Those points omit Γ, so they can overstate even the slab's gap, and serve only to compare states. Where a molecule has no bound empty level, its LUMO is a state of its box. The dipole is the whole cell's, and is positive where its positive end is on top. Bader's charges are left out where their basins were doubtful, and on a slab with covalent bonds between like atoms, where their signs can mislead. Hirshfeld's are on another scale, and are usually several times smaller. ", "in_order": [{"state": "the surface before the step", "is": "a minimum", "lengths_Å": {"Si50–Si53": 2.34}, "bonded_neighbours_Å": {"Si50": "Si53 2.34, Si42 2.38, Si41 2.38", "Si53": "Si44 2.33, Si45 2.33, Si50 2.34"}, "hirshfeld_charges_e": {"Si50": -0.08, "Si53": 0.1}, "gap_eV": {"r²SCAN+rVV10": 0.44, "HSE06-D3(BJ)": 0.8}, "band_edges_from_the_vacuum_eV": {"r²SCAN+rVV10": {"highest_filled": -5.35, "lowest_empty": -4.9}, "HSE06-D3(BJ)": {"highest_filled": -5.5, "lowest_empty": -4.7}}, "dipole_e_Å": -0.22}, {"state": "the arriving gas", "is": "a molecule of SiHCl₃", "lengths_Å": {"Si73–Cl76": 2.03}, "stiff_vibrations_per_cm": [2300], "bonded_neighbours_Å": {"Si73": "H74 1.47, Cl76 2.03, Cl77 2.03, Cl75 2.03", "Cl76": "Si73 2.03"}, "hirshfeld_charges_e": {"Si73": 0.35, "Cl76": -0.1}, "homo_lumo_gap_eV": {"r²SCAN+rVV10": 7.49, "HSE06-D3(BJ)": 8.24}}, {"state": "the path's start", "is": "a minimum", "energy_eV": -0.41, "lengths_Å": {"Si73–Si50": 3.9, "Cl76–Si53": 2.79, "Si73–Cl76": 2.07, "Si50–Si53": 2.38}, "stiff_vibrations_per_cm": [2317], "bonded_neighbours_Å": {"Si50": "Si53 2.38, Si41 2.39, Si42 2.39", "Si53": "Si44 2.34, Si45 2.34, Si50 2.38", "Si73": "H74 1.46, Cl75 2.02, Cl77 2.02, Cl76 2.07", "Cl76": "Si73 2.07"}, "hirshfeld_charges_e": {"Si50": -0.1, "Si53": 0.08, "Si73": 0.35, "Cl76": 0.0}, "gap_eV": {"r²SCAN+rVV10": 0.53, "HSE06-D3(BJ)": 0.89}, "dipole_e_Å": 0.04}, {"state": "the saddle", "is": "a saddle", "energy_eV": -0.27, "lengths_Å": {"Si73–Si50": 3.05, "Cl76–Si53": 2.41, "Si73–Cl76": 2.15, "Si50–Si53": 2.37}, "angles_deg": {"Cl76–Si73–Si50": 81, "Si53–Si50–Si73": 82, "Si73–Cl76–Si53": 104, "Si50–Si53–Cl76": 92}, "stiff_vibrations_per_cm": [2298], "bonded_neighbours_Å": {"Si50": "Si42 2.37, Si41 2.37, Si53 2.37", "Si53": "Si45 2.34, Si44 2.34, Si50 2.37, Cl76 2.41", "Si73": "H74 1.46, Cl75 2.03, Cl77 2.06, Cl76 2.15", "Cl76": "Si73 2.15, Si53 2.41"}, "hirshfeld_charges_e": {"Si50": -0.09, "Si53": 0.08, "Si73": 0.33, "Cl76": 0.05}, "gap_eV": {"r²SCAN+rVV10": 0.57, "HSE06-D3(BJ)": 0.93}, "dipole_e_Å": -0.12}, {"state": "the path's end", "is": "a minimum", "energy_eV": -2.48, "lengths_Å": {"Si73–Si50": 2.32, "Cl76–Si53": 2.08, "Si73–Cl76": 4.0, "Si50–Si53": 2.41}, "stiff_vibrations_per_cm": [2236], "bonded_neighbours_Å": {"Si50": "Si73 2.32, Si41 2.35, Si42 2.35, Si53 2.41", "Si53": "Cl76 2.08, Si45 2.36, Si44 2.36, Si50 2.41", "Si73": "H74 1.48, Cl77 2.05, Cl75 2.07, Si50 2.32", "Cl76": "Si53 2.08"}, "hirshfeld_charges_e": {"Si50": -0.01, "Si53": 0.09, "Si73": 0.26, "Cl76": -0.11}, "gap_eV": {"r²SCAN+rVV10": 0.65, "HSE06-D3(BJ)": 1.02}, "dipole_e_Å": -0.29}]}, "structures": {"about": "Positions in Å of the reacting groups and the atoms that hold them, with the vacuum along +z. The slab is periodic in its plane, so two bonded atoms may be printed a cell apart. The minima and saddles are r²SCAN+rVV10's.", "the path's start": "Si41 4.24 6.79 13.75; Si42 6.80 9.35 13.77; Si44 6.65 4.08 13.73; Si45 9.51 6.94 13.73; Si50 5.87 7.71 15.23; Si53 7.49 6.10 14.56; Si73 7.44 6.15 18.45; H74 6.00 6.01 18.18; Cl75 8.03 8.08 18.46; Cl76 8.48 5.14 16.98; Cl77 7.93 5.27 20.21", "the saddle": "Si41 4.21 6.78 13.73; Si42 6.81 9.38 13.74; Si44 6.65 4.08 13.73; Si45 9.51 6.94 13.73; Si50 5.90 7.69 15.12; Si53 7.55 6.05 14.63; Si73 6.60 6.93 18.00; H74 5.19 6.60 17.80; Cl75 7.29 8.84 18.05; Cl76 7.95 5.61 16.96; Cl77 6.99 6.22 19.89", "the path's end": "Si41 4.16 6.74 13.70; Si42 6.86 9.42 13.68; Si44 6.67 4.11 13.75; Si45 9.49 6.93 13.74; Si50 5.99 7.60 14.90; Si53 7.70 5.91 14.89; Si73 5.48 8.38 17.03; H74 5.12 7.38 18.05; Cl75 3.86 9.66 16.87; Cl76 8.18 5.43 16.86; Cl77 7.09 9.45 17.72"}, "run_times": ["search for the step's paths with the learned potential PET-MAD and D3(BJ) (77 atoms): 1,370 s on 16 vCPUs (Intel Xeon).", "first guesses at the step's saddles with the learned potential PET-MAD and D3(BJ) (77 atoms): 238 s on 16 vCPUs (AMD EPYC).", "searches for saddles and their ends with a learned potential, and not DFT, 3 runs (77 atoms): 19 to 288 s each on one shared H100.", "turning groups about their bonds, with no energies: 2 s on 4 vCPUs (Intel Xeon).", "relaxations with a learned potential, and not DFT, 2 runs (77 atoms): 16 to 32 s each on one shared H100.", "checks of the proposed structures with the learned potential PET-MAD and D3(BJ), 2 runs (77 atoms): 16 to 63 s each on 8 vCPUs (AMD EPYC, Intel Xeon).", "r²SCAN+rVV10 relaxation in VASP, with the learned potential PET-MAD choosing the steps, 9 runs (72 to 77 atoms): 342 to 902 s each on 32 vCPUs (AMD EPYC, Intel Xeon).", "r²SCAN+rVV10 single point in VASP, after a rough start in RPBE, 12 runs (72 to 77 atoms): 532 to 1,349 s each on 32 vCPUs (AMD EPYC, Intel Xeon).", "r²SCAN+rVV10 relaxation of a molecule in VASP, with the learned potential PET-MAD choosing the steps (5 atoms): 131 s on 8 vCPUs (AMD EPYC).", "r²SCAN+rVV10 single point of a molecule in VASP, after a rough start in RPBE (5 atoms): 113 s on 8 vCPUs (AMD EPYC).", "r²SCAN+rVV10 search for saddles and their ends in VASP, with the learned potential PET-MAD choosing the steps (77 atoms): 6,399 s on 32 vCPUs (Intel Xeon).", "search for the lowest product with the learned potential PET-MAD and D3(BJ) (77 atoms): 241 s on 16 vCPUs (AMD EPYC).", "rev-vdW-DF2 single point of a molecule in VASP, after a rough start in RPBE (5 atoms): 44 s on 8 vCPUs (AMD EPYC).", "RPBE single point of a molecule in VASP, after a rough start in RPBE (5 atoms): 21 s on 8 vCPUs (AMD EPYC).", "HSE06-D3(BJ) single point of a molecule in VASP, after a rough start in RPBE (5 atoms): 33 s on 8 vCPUs (AMD EPYC).", "rev-vdW-DF2 single point in VASP, after a rough start in RPBE, 4 runs (72 to 77 atoms): 630 to 1,057 s each on 16 vCPUs (AMD EPYC, Intel Xeon).", "RPBE single point in VASP, after a rough start in RPBE, 4 runs (72 to 77 atoms): 154 to 684 s each on 16 vCPUs (AMD EPYC, Intel Xeon).", "HSE06-D3(BJ) single point in VASP, after a rough start in RPBE, 4 runs (72 to 77 atoms): 637 to 1,452 s each on 32 vCPUs (AMD EPYC, Intel Xeon).", "r²SCAN+rVV10 force constants by finite differences in VASP, 4 runs (72 to 77 atoms): 1,862 to 6,369 s each on 32 vCPUs (Intel Xeon).", "r²SCAN+rVV10 force constants by finite differences in VASP (5 atoms): 992 s on 8 vCPUs (AMD EPYC)."]}